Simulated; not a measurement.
{"formula": "Mg4GaSn2", "space_group": "P1", "property": "Mössbauer parameters", "of": {"nucleus": "119Sn"}, "method": {"name": "r²SCAN", "program": "dft", "known_error": "In our tests its isomer shifts missed 27 measured ones by 0.12 mm/s on average, and its splittings were typically a quarter off, and too large for tin(II)."}, "notes": ["The parameters are for atoms at rest. Velocities are for the γ ray of 23.87 keV. The splitting has the sign of eQVzz, for the excited level's tabulated quadrupole moment Q of −132 mb (Stone, IAEA, INDC(NDS)-0833, 2021). A site's number counts its element's sites in the structure's order.", "The isomer shift is against CaSnO₃ or SnO₂, from the density at the nucleus by a straight line that is fitted to the measured shifts of 27 sites. How well it ranks similar crystals hasn't been tested.", "Spin–orbit coupling is left out, which can move the gradients at and beside Sn. In our tests it moved some heavy elements' by next to nothing, and Bi's in Bi₂Se₃ by over half.", "The remaining notes are on the crystal's structure and ground state.", "r²SCAN puts grey tin, the reference for Sn, about 0.1 eV per atom too far below white tin, the metal (against the real difference in Mehl et al., arXiv:2010.07168). So a metal's formation energy can be about 0.1 eV too high for each Sn atom, as our fit to measured intermetallics also finds, with a wide scatter. That changes its energy above the hull only where elemental Sn is a competing phase."], "caution": "The crystal's structure or ground state is in some doubt; see the notes after the results.", "values": {"sites": {"Sn1": {"isomer_shift_mm_per_s": 2.11, "quadrupole_splitting_mm_per_s": 1.06, "Vzz_1e21_V_per_m2": -12.6, "asymmetry": 0.27, "Vzz_axis": "at 81° to its shortest bond (to Ga)"}, "Sn2": {"isomer_shift_mm_per_s": 2.21, "quadrupole_splitting_mm_per_s": -1.52, "Vzz_1e21_V_per_m2": 17.3, "asymmetry": 0.61, "Vzz_axis": "at 63° to its shortest bond (to Mg)"}, "Sn3": {"isomer_shift_mm_per_s": 2.33, "quadrupole_splitting_mm_per_s": 1.42, "Vzz_1e21_V_per_m2": -16.1, "asymmetry": 0.63, "Vzz_axis": "at 27° to its shortest bond (to Mg)"}, "Sn4": {"isomer_shift_mm_per_s": 2.31, "quadrupole_splitting_mm_per_s": -1.63, "Vzz_1e21_V_per_m2": 18.5, "asymmetry": 0.61, "Vzz_axis": "at 66° to its shortest bond (to Mg)"}}, "mean_isomer_shift_mm_per_s": 2.24}, "structure": {"cell": {"a": 6.424, "b": 6.52, "c": 8.86, "alpha": 103.49, "beta": 103.5, "gamma": 107.98}, "sites": [["Mg", "1a", 0, 0, 0], ["Mg", "1a", 0.1028, 0.2228, 0.5978], ["Mg", "1a", 0.0904, 0.6913, 0.5488], ["Mg", "1a", 0.3296, 0.5405, 0.1197], ["Mg", "1a", 0.5405, 0.5022, 0.5093], ["Mg", "1a", 0.6082, 0.0592, 0.1762], ["Mg", "1a", 0.6093, 0.0447, 0.6254], ["Mg", "1a", 0.8238, 0.5219, 0.1149], ["Ga", "1a", 0.0771, 0.3242, 0.3001], ["Ga", "1a", 0.7538, 0.8197, 0.3716], ["Sn", "1a", 0.2323, 0.961, 0.3273], ["Sn", "1a", 0.384, 0.153, 0.8769], ["Sn", "1a", 0.4783, 0.7016, 0.8374], ["Sn", "1a", 0.9352, 0.5236, 0.8083]], "relaxed_in": "r²SCAN", "starting_structure": "a calculated one from the Alexandria database"}, "ground_state": {"method": "r²SCAN", "program": "dft", "energy_above_hull_meV_per_atom": 160, "magnetic_order": "none"}, "notes_on_the_results": {"notes": ["By Löwdin's projections, Sn2's valence shell holds 1.74 s and 3.72 p electrons, of which the p orbital along the axis of Vzz holds 0.97 electrons, and the two across it 1.37 each on average; Sn3's valence shell holds 1.74 s and 3.45 p electrons, of which the p orbital along the axis of Vzz holds 1.43 electrons, and the two across it 1.01 each on average; Sn4's valence shell holds 1.77 s and 3.62 p electrons, of which the p orbital along the axis of Vzz holds 0.92 electrons, and the two across it 1.35 each on average. These counts move charge from anions to cations, so they compare only between sites with like neighbours, and to about 0.03 electron. In our tests such counts followed large changes of a gradient, but not always those of about 10%. In a few test crystals an s electron was worth about +3.6 mm/s of shift, and a p electron −0.4.", "The remaining notes are on the crystal's structure and ground state.", "The crystal's relaxation moved far from the starting structure."]}, "run_times": {"this_property": ["r²SCAN single point with electric field gradients, 2 runs (14 atoms): 55 s (693 k-points) and 79 s (320 k-points) on 16 vCPUs.", "r²SCAN single point (14 atoms, 320 k-points): 39 s on 16 vCPUs (AMD EPYC).", "Together these used 46 vCPU-minutes."]}}